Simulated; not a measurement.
{"formula": "Y6MoO12", "space_group": "R-3", "property": "thermal expansion", "method": {"name": "the quasi-harmonic approximation to first order (Grüneisen's relation), by finite displacements in r²SCAN", "program": "The DFT code for the forces and stresses, with our own scripts for the phonons and their sums", "known_error": "In our test of r²SCAN on 31 insulators without moments, mostly simple and all bonded in three dimensions, the mean coefficient near 300 K was typically 9% from the measured one, and nine in ten were within 20%, while the seven whose axes were compared, all uniaxial, were typically 1 × 10⁻⁶/K off along an axis and 4 at worst, which a crystal that expands more may exceed."}, "notes": ["The phonons are frozen waves at one special wavevector, in a supercell of 38 atoms, with the crystal pulled and pushed by up to 0.8%.", "The modes and the stiffness are kept as at 0 K, so above 300 K a real crystal's coefficient usually rises further than these do.", "The full quasi-harmonic approximation, which lets the crystal soften as it swells and here, as a simplification, takes each frequency as a straight line in the strain, tends to overshoot in insulators.", "The listed modes are at the volume of 0 K, and their Grüneisen parameters are for pressure from all sides. A single mode's is less sure than a group's, above all at a low frequency.", "Left out are defects, melting and other changes of phase, and any anharmonicity beyond the modes' shift with strain.", "A mean coefficient is over the directions, and at one temperature unless a range is named. The bulk moduli are Reuss's bound. Those at 0 and 300 K are the static lattice's at those temperatures' volumes, so they have only the softening that comes from swelling. The modes are grouped by frequency, and their Grüneisen parameters are weighted by heat capacity. Those, the thermal pressures and any compliances are at the volume of 0 K with zero-point motion, and the mean coefficient is the thermal pressure over three times the modulus there.", "Wavevectors q are in the reciprocal axes of the conventional cell.", "The remaining notes are on the crystal's structure and ground state.", "The gap in r²SCAN is typically 20 to 30% too narrow, by our tests."], "structure": {"cell": {"a": 9.75, "c": 9.326}, "sites": [["Y", "18f", 0.0424, 0.2551, 0.6439], ["Mo", "3a", 0, 0, 0], ["O", "18f", 0.032, 0.2235, 0.4003], ["O", "18f", 0.038, 0.1828, 0.8879]], "relaxed_in": "r²SCAN", "starting_structure": "a calculated one from the Materials Cloud three-dimensional crystals database, as copied in the data set Massive Atomic Diversity"}, "values": {"mean_linear_expansion_at_300_K_1e-6_per_K": 8.7, "expansion_by_axis_at_300_K_1e-6_per_K": {"a": 9.6, "b": 9.6, "c": 7.0}, "thermal_pressure_by_axis_at_300_K_MPa_per_K": {"a": 4.1, "b": 4.1, "c": 3.7}, "compliances_at_0_K_per_TPa": {"S11 + S12": 3.46, "S13": -1.25, "S33": 4.7}, "mean_linear_expansion_by_temperature_1e-6_per_K": {"100 K": 4.2, "200 K": 7.3, "300 K": 8.7, "400 K": 9.4, "500 K": 9.8, "700 K": 10.1, "1000 K": 10.3, "1300 K": 10.4}, "mean_linear_expansion_from_300_to_1000_K_1e-6_per_K": 9.9, "fully_quasi_harmonic_expansion_at_300_K_1e-6_per_K": 9.1, "mean_gruneisen_parameter_at_300_K": 1.63, "mean_frequency_by_third_of_the_modes_cm-1": {"lowest": 145, "middle": 315, "highest": 534}, "gruneisen_parameter_by_third_of_the_modes": {"lowest": 2.1, "middle": 1.4, "highest": 1.2}, "part_of_mean_expansion_by_third_of_the_modes_1e-6_per_K": {"lowest": 4.4, "middle": 2.6, "highest": 1.7}, "thermal_pressure_at_300_K_MPa_per_K": 4.0, "zero_point_swelling_percent_of_volume": 0.67, "volume_at_300_K_Å3_per_atom": 13.62, "density_at_300_K_g_per_cm3": 5.27, "static_bulk_modulus_GPa": 155, "bulk_modulus_at_0_K_GPa": 151, "bulk_modulus_at_300_K_GPa": 148, "heat_capacity_at_constant_pressure_at_300_K_J_per_K_mol_atoms": 20.1, "specific_heat_at_300_K_J_per_g_K": 0.464, "calculated_wavevectors": [{"at": "q = (1/2, 0, 1/2)", "modes_as_cm-1_and_gruneisen_parameter": [[82, 1.2], [87, 2.4], [90, 2.8], [93, 0.9], [111, 1.6], [118, 1.9], [121, 1.6], [126, 3.8], [131, 3.4], [146, 2.3], [147, 2.4], [154, 1.5], [167, 1.2], [176, 2.23], [183, 1.36], [191, 2.52], [204, 1.9], [205, 2.57], [220, 1.67], [235, 2.0], [240, 1.46], [247, 1.92], [253, 1.76], [260, 1.26], [262, 1.32], [281, 1.07], [296, 1.09], [314, 1.51], [330, 1.35], [331, 1.35], [334, 1.54], [339, 1.37], [353, 1.48], [356, 1.02], [370, 1.26], [387, 1.42], [398, 1.21], [403, 1.17], [411, 1.07], [418, 1.02], [429, 1.29], [438, 1.01], [442, 1.17], [453, 1.68], [490, 1.28], [493, 1.32], [511, 1.49], [526, 1.42], [535, 1.26], [536, 1.5], [570, 1.22], [587, 1.18], [603, 1.26], [621, 1.06], [639, 1.13], [678, 1.07], [755, 0.95]]}]}, "ground_state": {"method": "r²SCAN", "program": "dft", "energy_above_hull_meV_per_atom": 0, "magnetic_order": "none"}, "notes_on_the_results": {"notes": ["As a check, another set that samples the zone more coarsely (one special wavevector, in a supercell of 38 atoms) gives a mean coefficient of 9.0 × 10⁻⁶/K and a mean Grüneisen parameter of 1.69. Along an axis the two sets' coefficients differ by up to 0.4 × 10⁻⁶/K. Both sets were chosen by the learned potentials PET-OMAD and PET-MAD, which give 9.5 and 8.3 × 10⁻⁶/K for the mean coefficient, on structures that the potentials relaxed and DFT didn't.", "In the coarser set of wavevectors, the Grüneisen parameters of the groups of modes differ by up to 0.17, and their mean frequencies by up to 1%.", "No mode at these wavevectors has a negative Grüneisen parameter.", "In DFT the crystal has no imaginary mode at the wavevectors that were calculated for these numbers, near the volume that zero-point motion gives it. It is stable throughout the zone in the learned potentials PET-OMAD, PET-MAD and PET-OMat, on structures that the potentials relaxed and DFT didn't.", "A separate calculation of its harmonic spectrum, by frozen waves, found no imaginary mode at its own wavevectors."]}, "run_times": {"this_property": ["The learned potential PET-OMAD, relaxation, and quasi-harmonic phonons in supercells (19-atom unit cell): 3.7 min on 4 vCPUs (AMD EPYC).", "The learned potential PET-MAD, relaxation, and quasi-harmonic phonons in supercells (19-atom unit cell): 4.7 min on 4 vCPUs (AMD EPYC).", "The learned potential PET-OMat, relaxation, and quasi-harmonic phonons in supercells (19-atom unit cell): 3.0 min on 4 vCPUs (AMD EPYC).", "r²SCAN single point, 28 runs (19 atoms, 100 k-points): 12 to 18 s each on 4 vCPUs (AMD EPYC), summing to 6.7 min.", "r²SCAN single point, 164 runs (38 atoms, 36 k-points): 18 to 38 s each on 16 vCPUs (AMD EPYC), summing to 66 min.", "Together these used 19 vCPU-hours."]}}